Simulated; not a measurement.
{"formula": "Mn5Ge3", "space_group": "P6_3/mcm", "property": "Raman spectrum", "method": {"name": "harmonic modes at Γ, from force constants by displacements in r²SCAN", "program": "The DFT code, with our own scripts for the modes and their symmetries", "known_error": "In our tests on 8 metals, half of 23 measured Raman lines were met within 2.1%, but three were 13 to 15% off."}, "notes": ["Only a few kinds of bond are examined in naming a mode's motion, so it may also stretch others.", "The lines' areas aren't calculated.", "Scattering by magnons is left out.", "The k-points can move a metal's low modes far: in our tests a denser mesh raised one by half in one metal, and made a large imaginary one real in another.", "The remaining notes are on the crystal's structure and ground state.", "r²SCAN can give a metal moments that are too large, or that the real one lacks, and can choose the wrong order.", "r²SCAN's large moments on Mn made several metals' volumes over 5% too large in our tests."], "caution": "Some of these results are doubtful; see the notes after them.", "values": {"lines_allowed_by_symmetry": 10, "strongest_line_cm-1": null, "strongest_line_percent_of_area": null, "strongest_line_efficiency_1e-9_per_cm_per_sr": null, "total_efficiency_1e-9_per_cm_per_sr": null, "lines": [{"frequency_cm-1": 72, "symmetry": "E1g", "kinetic_energy_and_motion": "Mn 55%, Ge 45%"}, {"frequency_cm-1": 121, "symmetry": "E2g", "kinetic_energy_and_motion": "Mn 71%, Ge 29%"}, {"frequency_cm-1": 141, "symmetry": "A1g", "kinetic_energy_and_motion": "Mn 68%, Ge 32%"}, {"frequency_cm-1": 151, "symmetry": "E2g", "kinetic_energy_and_motion": "Mn 70%, Ge 30%"}, {"frequency_cm-1": 154, "symmetry": "E1g", "kinetic_energy_and_motion": "Mn 78%, Ge 22%"}, {"frequency_cm-1": 194, "symmetry": "E2g", "kinetic_energy_and_motion": "Ge 51%, Mn 49%"}, {"frequency_cm-1": 224, "symmetry": "A1g", "kinetic_energy_and_motion": "Ge 68%, Mn 32%; stretches Mn–Ge"}, {"frequency_cm-1": 246, "symmetry": "E1g", "kinetic_energy_and_motion": "Mn 67%, Ge 33%; stretches Mn–Ge"}, {"frequency_cm-1": 249, "symmetry": "E2g", "kinetic_energy_and_motion": "Ge 51%, Mn 49%; stretches Mn–Ge"}, {"frequency_cm-1": 281, "symmetry": "E2g", "kinetic_energy_and_motion": "Mn 61%, Ge 39%; stretches Mn–Ge"}], "optical_modes_by_where_symmetry_allows_them": {"Raman": "2A1g + 3E1g + 5E2g", "infrared": "2A2u + 4E1u", "neither Raman nor infrared": "3A2g + B1g + 3B1u + 2B2g + 2B2u + 3E2u"}}, "structure": {"cell": {"a": 7.19, "c": 5.002}, "sites": [["Mn", "4d", "1/3", "2/3", 0], ["Mn", "6g", 0.2413, 0, 0.25], ["Ge", "6g", 0.6052, 0, 0.25]], "relaxed_in": "r²SCAN", "starting_structure": "a calculated one from the Materials Project"}, "ground_state": {"method": "r²SCAN", "program": "dft", "energy_above_hull_meV_per_atom": 0, "magnetic_order": "ferromagnetic"}, "notes_on_the_results": {"notes": ["In r²SCAN the crystal has no gap, so any laser would be in resonance.", "A separate calculation of its harmonic spectrum, by frozen waves, found no imaginary mode at its own wavevectors."]}, "run_times": {"this_property": ["r²SCAN finite-difference Γ-point phonons with their ground state (16 atoms, 490 k-points, spin-polarised): 19 min on 16 vCPUs (AMD EPYC)."]}}